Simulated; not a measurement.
{"series": "Guests making the same hops into vacancies of amorphous Ta₂N, in which only the guest changes", "guest": "Cu", "host": "amorphous Ta₂N", "what": "One Cu atom on a site of Ta, hopping into a vacancy of that site's element beside it. A real glass needn't diffuse by vacancies, which can close up, above all when it's warm.", "method": "Plane-wave PAW DFT in our DFT code, in neutral cells at the host's own lattice, with a Gaussian smearing of 0.1 eV and no vibrational terms. r²SCAN relaxed the atoms to about 0.025 eV/Å, and ran climbing-image elastic bands to 0.06, at the one k-point (¼, ¼, ¼) and without the program's default test that a top has only one unstable direction. Its energies are single points with a search for lower electronic states, on a shifted 2×2×2 mesh, with a smooth cutoff centred on 510 eV, and are extrapolated to no smearing. PBEsol and RPBE have the same structures, scaled to the host's volume in that functional, with no relaxation or search of their own, so a very low barrier can come out negative. They start from r²SCAN's state, or for a foreign guest from V to Ni afresh, with a moment on it.", "search": "The learned potential PET-MAD-S 1.6 tried 24 random vacancies, each with up to three of its nearest like atoms. 23 stayed open at both ends of a hop with a barrier, and each took its easiest such hop. r²SCAN ran 12 of them for the host's own atom, and these are among those that it confirmed. So they aren't a fair sample of all its sites, and probably favour that atom over a guest. A guest starts from that atom's band. The potential also relaxed three bowed paths for it, and r²SCAN ran the lowest that went another way, if that was about as low. Other neighbours' hops, and the vacancy's way back round the guest, weren't tried.", "definitions": "The substitution energy is that of exchanging a host atom for the guest, with both elements as reservoirs. It and the binding count from any lower state to which the host relaxed once its atom was put back (host_settled_by_eV). A vacancy's formation energy is against its own element too. The binding is positive where the guest makes the vacancy cheaper to form. The barrier is the path's top over its start. The activation over the host's own atom is the guest's barrier, less that atom's on the same hop and less the binding. An element's reference is its crystal, relaxed in each functional: face-centred cubic Cu; body-centred cubic Ta. A rate is (kT/h) exp(−barrier/kT), with that prefactor assumed, for a guest that is already at the start. It ignores the hop back, and so is no rate of diffusion. Neighbours lie within 0.45 Å of the sum of the two covalent radii. Charges and volumes are Bader's, and are null where the program warned of unstable basins at or beside the guest, and for Be, whose charges proved erratic. Moments are Hirshfeld's, and in a host that is otherwise no magnet a small one on the cell alone may be an artefact. atoms_near lists those within 3.6 Å of the guest, by their x, y and z from it in Å. band is at the one k-point, and gives each image's distance of the guest from its start in Å, and its energy in eV. Of the other bands, an unfinished one was usually stopped as too high, so its top is no saddle, and one to no well ends under 0.05 eV below its top. band's_warnings are the program's own codes. estimated_change_at_a_relaxed_volume_eV comes from the pressures and the bulk modulus, and isn't included in any value.", "lab_check": "This sort of host hasn't been checked. In metallic glasses, changes between guests in the main method's mean activation over the host's own atom missed those in measured activation energies of diffusion by 105% of their size.", "known_errors": "Sites differ, and one guest's barriers in one host scatter by a median 60% of their mean. A missed path leaves a barrier too high. Twice as many bowed paths from another seed moved 48 barriers by a mean of 0.000 eV (0.0% of their mean size). Going from the one k-point to the mesh moved 1309 barriers of voids and vacancies by a mean of 0.05 eV (5% of their mean size), and a 3×3×3 mesh then moved 16 voids' barriers by a mean of 0.02 eV (1% of their mean size). VASP's r²SCAN, on the same structures, differed from 23 barriers by a mean of 0.005 eV (0.5% of their mean size). The test of a top's order left 13 voids' barriers unchanged, 12 of them in metallic glasses. Three more, in trial cells of nitrides, gave no comparison, as the repeat found a lower start. No larger cell was tried.", "the_host": {"cells": "3 periodic cells with no surface, chosen from four or five for a low energy and no strong Bragg peak, though so small a cell can be partly ordered or demixed. Learned potentials quenched them from the melt (NEP89, under 1 GPa, at about 600 K/ps; PET-MAD-S 1.6 at about 3000 K/ps), with springs to keep hot anions from pairing. The learned PET-MAD-S 1.6 annealed each briefly and kept whichever of 460 or more local disturbances, swaps of unlike atoms among them, lowered it, and r²SCAN relaxed it to about zero stress. Such a glass can still settle further, and a deposited film can be more porous, less pure or crystalline.", "atoms_in_a_cell": {"N": 36, "Ta": 72}, "in_r²SCAN_without_spin": {"density_g_cm3": 14.87, "one_cell's_rough_bulk_modulus_GPa": 240, "states_at_the_Fermi_level_per_eV_and_atom": 0.42, "mean_Bader_charges_e": {"N": -1.76, "Ta": 0.88}}}, "over_the_hops": {"on_Ta_sites": {"substitution_energy_eV": {"count": 4, "mean": {"r²SCAN": 1.54, "PBEsol": 1.66, "RPBE": 1.45}, "r²SCAN's_range": [0.59, 2.28], "r²SCAN's_standard_error": 0.41, "methods'_agreement_beyond_0.05_eV": {"on_each_member's_sign": {"agree": 4, "disagree": 0}, "on_each_pair's_order": {"agree": 6, "disagree": 0}}}, "binding_to_the_vacancy_eV": {"count": 1, "mean": {"r²SCAN": -0.13, "PBEsol": -0.11, "RPBE": -0.02}, "methods'_agreement_beyond_0.05_eV": {"on_each_member's_sign": {"agree": 0, "disagree": 0, "too_close_to_tell": 1}}}, "barrier_eV": {"count": 1, "mean": {"r²SCAN": 0.27, "PBEsol": 0.24, "RPBE": 0.24}, "methods'_agreement_beyond_0.05_eV": {"on_each_member's_sign": {"agree": 1, "disagree": 0}}}, "activation_over_the_host's_own_atom_eV": {"count": 1, "mean": {"r²SCAN": -0.32, "PBEsol": -0.23}, "methods'_agreement_beyond_0.05_eV": {"on_each_member's_sign": {"agree": 1, "disagree": 0}}}}}, "hops": [{"hop": 1, "cell": 1, "between_sites_of": "Ta", "no_barrier": "The guest hardly rests at its start, as its path rises by under 0.05 eV, on the band or in the single points.", "left_the_site": "With no vacancy beside it, the guest slid 1.0 Å off the site.", "no_binding": "The pair falls from its start with hardly any barrier, so that is no resting place.", "doubts": ["At the start, the guest lies over 1 Å from its place in the hop of the host's own atom."], "substitution_energy_eV": {"r²SCAN": 1.13, "PBEsol": 1.27, "RPBE": 1.05}, "barrier_of_the_host's_own_atom_eV": {"r²SCAN": 0.29, "PBEsol": 0.47, "RPBE": 0.35}, "vacancy's_formation_energy_with_no_guest_eV": {"r²SCAN": 2.66, "PBEsol": 2.77, "RPBE": 2.37}, "in_r²SCAN": {"with_no_vacancy": {"distance_from_the_site_Å": 1.0, "neighbours": {"N": {"count": 1, "shortest_Å": 1.95, "mean_Å": 1.95}, "Ta": {"count": 9, "shortest_Å": 2.64, "mean_Å": 2.93}}, "charge_e": -0.38, "volume_Å³": 14.7, "moment_μB": 0.0}, "at_the_start": {"neighbours": {"N": {"count": 2, "shortest_Å": 1.92, "mean_Å": 2.19}, "Ta": {"count": 6, "shortest_Å": 2.66}}, "charge_e": 0.06, "volume_Å³": 14.6, "moment_μB": 0.0, "atoms_near": "N 0.05 0.13 -1.91; N -0.58 -1.96 1.37; N -0.62 0.66 2.48; Ta 0.86 -0.81 2.39; Ta 2.49 1.02 0.43; Ta -1.76 1.31 -1.84; Ta 2.05 -0.97 -1.76; N 1.13 2.49 1.09; Ta 0.76 -2.85 0.15; Ta -2.25 -0.50 2.09; N -2.43 -0.67 -2.01; N 0.64 -2.57 -2.04; Ta 1.00 1.63 -2.93; N 2.25 2.25 -1.45; Ta -0.81 -1.45 -3.09; Ta 0.57 3.46 -0.60"}}}, {"hop": 2, "cell": 1, "between_sites_of": "Ta", "no_barrier": "The guest hardly rests at its start, as its path rises by under 0.05 eV, on the band or in the single points.", "no_binding": "The guest's places with and without the vacancy are 1.0 Å apart, so the difference between two sites might count as binding.", "substitution_energy_eV": {"r²SCAN": 2.15, "PBEsol": 2.27, "RPBE": 2.04}, "barrier_of_the_host's_own_atom_eV": {"r²SCAN": 1.17, "PBEsol": 1.09, "RPBE": 1.15}, "vacancy's_formation_energy_with_no_guest_eV": {"PBEsol": 1.79, "RPBE": 1.34}, "in_r²SCAN": {"with_no_vacancy": {"distance_from_the_site_Å": 0.4, "neighbours": {"N": {"count": 3, "shortest_Å": 1.87, "mean_Å": 2.03}, "Ta": {"count": 10, "shortest_Å": 2.69, "mean_Å": 3.0}}, "charge_e": 0.4, "volume_Å³": 11.1, "moment_μB": 0.0}, "at_the_start": {"neighbours": {"N": {"count": 3, "shortest_Å": 1.9, "mean_Å": 2.04}, "Ta": {"count": 6, "shortest_Å": 2.59, "mean_Å": 2.78}}, "charge_e": 0.34, "volume_Å³": 12.2, "moment_μB": 0.0, "atoms_near": "N 1.78 0.35 0.55; N -1.58 -1.26 -0.17; N -1.38 1.62 0.56; Ta -0.56 2.08 -1.44; Ta 2.24 -1.54 0.17; Ta -1.33 -1.47 1.88; Ta -2.07 -0.21 -1.87; Ta -0.16 -2.74 -0.63; Ta 2.08 2.12 -0.33; N -0.67 0.14 2.97; N -0.32 -2.11 -2.63; Ta -0.31 3.33 1.08; N 2.88 -1.06 -1.74"}}}, {"hop": 3, "cell": 2, "between_sites_of": "Ta", "doubts": ["Some of these results are doubtful; see the notes after them."], "barrier_eV": {"r²SCAN": 0.27, "PBEsol": 0.24, "RPBE": 0.24}, "end_over_start_eV": {"r²SCAN": 0.09, "PBEsol": 0.05, "RPBE": 0.1}, "substitution_energy_eV": {"r²SCAN": 0.59, "PBEsol": 0.57, "RPBE": 0.54}, "binding_to_the_vacancy_eV": {"r²SCAN": -0.13, "PBEsol": -0.11, "RPBE": -0.02}, "activation_over_the_host's_own_atom_eV": {"r²SCAN": -0.32, "PBEsol": -0.23}, "barrier_of_the_host's_own_atom_eV": {"r²SCAN": 0.72, "PBEsol": 0.58, "RPBE": 0.71}, "vacancy's_formation_energy_with_no_guest_eV": {"r²SCAN": 1.71, "PBEsol": 1.98, "RPBE": 1.4}, "log10_of_the_hop's_rate_per_s": {"100 °C": {"r²SCAN": 9.3, "PBEsol": 9.6, "RPBE": 9.7, "spread": 0.4}, "400 °C": {"r²SCAN": 11.2, "PBEsol": 11.3, "RPBE": 11.4, "spread": 0.2}}, "in_r²SCAN": {"with_no_vacancy": {"distance_from_the_site_Å": 0.2, "neighbours": {"N": {"count": 1, "shortest_Å": 2.33, "mean_Å": 2.33}, "Ta": {"count": 9, "shortest_Å": 2.63, "mean_Å": 2.87}}, "charge_e": -0.62, "volume_Å³": 15.6, "moment_μB": 0.0}, "at_the_start": {"neighbours": {"N": {"count": 1, "shortest_Å": 2.1, "mean_Å": 2.1}, "Ta": {"count": 8, "shortest_Å": 2.66, "mean_Å": 2.97}}, "charge_e": -0.25, "volume_Å³": 17.2, "moment_μB": 0.0, "atoms_near": "N 1.40 -1.01 -1.20; Ta -2.19 -1.44 0.39; N -1.77 -1.46 -1.60; Ta 1.31 -2.51 0.21; N -0.63 2.60 1.15; Ta -0.30 -0.94 2.75; Ta -0.23 2.72 -1.15; Ta -2.34 0.54 -1.87; Ta -2.59 1.37 1.02; Ta 2.76 0.55 -1.34; Ta 0.32 -0.66 -3.05; N -2.25 2.38 -0.82; N 0.43 -2.87 1.97"}, "at_the_top": {"neighbours": {"Ta": {"count": 7, "shortest_Å": 2.72, "mean_Å": 3.05}}, "charge_e": -0.29, "volume_Å³": 18.3, "moment_μB": 0.0, "atoms_near": "N 0.39 -1.52 -2.21; Ta -1.31 -1.31 1.99; Ta 0.47 -2.63 -0.52; Ta 1.69 0.20 -2.18; N -1.61 2.29 0.31; N -0.60 0.52 2.78; Ta 2.90 -1.36 0.30; Ta 1.35 -0.38 2.92; Ta 0.15 3.13 0.95; N 2.11 2.54 0.46; Ta -1.23 2.44 -2.01; Ta -3.09 -1.65 -0.41; N -0.52 -3.33 1.09"}, "moving_most_across_the_top": "the guest", "at_the_end": {"neighbours": {"Ta": {"count": 7, "shortest_Å": 2.66, "mean_Å": 2.92}}, "charge_e": -0.41, "volume_Å³": 17.9, "moment_μB": 0.0}, "jump_Å": 2.12, "neighbours_left_behind": 6, "other_atoms_that_moved_over_1_Å": [], "band": [[0.0, 0.0], [0.0, -0.02], [0.1, -0.04], [0.6, 0.1], [0.9, 0.35], [1.4], [1.8, 0.36], [2.1, 0.27]], "band's_warnings": ["neb_end_point"], "other_bands'_tops_eV": ["0.46"], "moved_with_spin": false, "rise_in_the_cell's_pressure_from_start_to_top_GPa": -0.52, "estimated_change_at_a_relaxed_volume_eV": {"barrier": -0.02}}, "notes_on_the_results": {"doubts": ["At the end, the guest lies over 1 Å from its place in the hop of the host's own atom."]}}, {"hop": 4, "cell": 3, "between_sites_of": "Ta", "no_barrier": "From both sites the guest relaxed to within 1 Å of one place, so it makes no hop between them.", "no_binding": "The guest's places with and without the vacancy are 3.0 Å apart, so the difference between two sites would count as binding.", "doubts": ["At the start, the guest lies over 1 Å from its place in the hop of the host's own atom."], "substitution_energy_eV": {"r²SCAN": 2.28, "PBEsol": 2.52, "RPBE": 2.16}, "barrier_of_the_host's_own_atom_eV": {"r²SCAN": 0.5, "PBEsol": 0.61, "RPBE": 0.48}, "vacancy's_formation_energy_with_no_guest_eV": {"PBEsol": 2.78, "RPBE": 2.59}, "in_r²SCAN": {"with_no_vacancy": {"distance_from_the_site_Å": 0.1, "neighbours": {"N": {"count": 5, "shortest_Å": 2.08, "mean_Å": 2.24}, "Ta": {"count": 8, "shortest_Å": 2.71, "mean_Å": 2.94}}, "charge_e": 0.52, "volume_Å³": 10.7, "moment_μB": 0.0}, "at_the_start": {"neighbours": {"N": {"count": 1, "shortest_Å": 2.32, "mean_Å": 2.32}, "Ta": {"count": 10, "shortest_Å": 2.74, "mean_Å": 2.91}}, "charge_e": -0.52, "volume_Å³": 15.8, "moment_μB": 0.0, "atoms_near": "N -0.55 -1.07 -1.99; Ta 2.60 -0.65 0.57; Ta 1.37 1.95 1.41; Ta -2.27 0.12 -1.64; Ta -2.46 -0.81 1.14; Ta 0.13 -0.20 2.82; Ta 1.13 -2.26 -1.46; Ta 0.49 -2.56 1.34; Ta -1.38 2.60 -0.11; Ta 2.27 1.50 -1.35; Ta -1.61 -2.70 -1.09; N -1.58 2.10 -2.16"}}}], "run_times": ["r²SCAN relaxations and elastic bands in our DFT code, for a hop into a vacancy, 8 runs (107 atoms): 36 to 65 s each on one H200.", "searches for lower electronic states, and single points in r²SCAN, PBEsol and RPBE, in our DFT code, 14 runs (107 to 108 atoms): 46 to 171 s each on one H200.", "a search for paths on the learned potential PET-MAD-S 1.6, 4 runs (107 atoms): 306 to 393 s each on 4 vCPUs (Intel Xeon).", "r²SCAN relaxations in our DFT code, of a guest on the host's site, 4 runs (108 atoms): 14 to 23 s each on one H200.", "r²SCAN relaxation of an element's crystal in our DFT code, 2 runs (1 atoms): 9 to 11 s each on 8 vCPUs (AMD EPYC).", "PBEsol relaxation of an element's crystal in our DFT code, 2 runs (1 atoms): 7 to 8 s each on 8 vCPUs (AMD EPYC).", "RPBE relaxation of an element's crystal in our DFT code, 2 runs (1 atoms): 8 to 9 s each on 8 vCPUs (AMD EPYC).", "searches for lower electronic states, and single points in r²SCAN, PBEsol and RPBE, in our DFT code (108 atoms): 56 s on one H100."]}